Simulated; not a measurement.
{"material": "amorphous SiO₂/largely crystalline HfO₂ with an oxide layer of 75% Ge and 25% Ti", "family": "dipole layers between amorphous silica and largely crystalline hafnia", "design": {"dopant": "Ge", "codopant": "Ti", "share": 25}, "added_cations_1e14_per_cm2": {"Ge": 5.44, "Ti": 1.81}, "method": "Learned potentials made this structure. NEP89 quenched the two films, and PET-MAD relaxed them, and then, with every mass set to 25 u, melted the middle of the stack at 5000 K, held it at 3200 K for 4.5 ps, cooled it to 1400 K in 9 ps and then to 100 K, and relaxed it. r²SCAN at 500 eV (PAW, Γ point, dipole correction) then relaxed it for up to 12 steps, towards 0.12 eV/Å. Atoms tagged 0 stayed where the potentials put them, and those tagged 2 moved as one body. The undoped stacks' and crystalline oxides' values were calculated beforehand in the DFT code, with the same PAW files. A threshold shift is the vacuum step of a blank, which is the same stack with a layer of HfO₂, less this stack's.", "check_against_measurements": "This method missed its check: for six elements, differences between mean shifts were 0.32 V off, where 0.25 was allowed and predicting no change gives 0.44. That supports a large change's direction, and not its size. The other quantities are unchecked. No measured shift was compared for Ge. Measured with Ti alone, in other stacks: about +0.25 V for 1 nm of its oxide (Maeng et al., Applied Physics Letters 96, 082905, 2010).", "limits": "There is no silicon channel, gate metal or fixed charge, and the layer was put at the interface by hand. The potentials have no explicit long-range electrostatics. PET-MAD's energies favour large dipoles more than r²SCAN's do, so it probably exaggerates differences between layers. The slab's free faces can set its gap. The melt's height is fixed by an assumed volume for each oxide, which the added thickness mostly repeats.", "note": "This is one small glass. Its step scatters from glass to glass by 0.6 to 1.2 V, depending on the layer, so only the mean of many is a prediction. A state's shares are as the DFT code divides it among the atoms, and another division would give other shares.", "zero_of_the_shifts": "The blank only adds HfO₂ to HfO₂, which should shift nothing, yet its vacuum step lies 0.26 ± 0.05 V from that of the stack with no layer, for an unknown cause. So the zero of these shifts is unsure by about that much, and those from the blank were mostly more negative than the measured ones. This layer's mean shift is negative from the blank and positive from the stack with no layer, so the calculation doesn't show which way it moves a threshold.", "threshold_shift_of_all_cells_V": {"mean": -0.03, "standard_error": 0.064, "cells": 124, "mean_from_the_stack_with_no_layer": 0.237}, "r2SCAN": {"vacuum_step_hafnia_less_silica_eV": -1.25, "slab_gap_eV": 2.861, "highest_filled_state_shares": {"Si": 0.0, "O": 0.95, "Hf": 0.03, "Ti": 0.01, "Ge": 0.01}, "lowest_empty_state_shares": {"Si": 0.01, "O": 0.19, "Hf": 0.0, "Ti": 0.78, "Ge": 0.01}, "threshold_shift_V": -0.725, "largest_force_left_eV_per_angstrom": 0.092, "dopants": {"Ge": {"effective_coordination_number": 3.93, "oxygen_bond_angstrom": 1.758, "share_of_its_oxygens_on_Si": 0.21, "share_of_its_oxygens_on_Hf": 0.37}, "Ti": {"effective_coordination_number": 4.09, "oxygen_bond_angstrom": 1.866, "share_of_its_oxygens_on_Si": 0.44, "share_of_its_oxygens_on_Hf": 0.22}}, "Si_O_Si_bridges": 45, "oxygens_on_one_Si": 6, "O_O_bonds": 0}, "structure_from_the_learned_potentials": {"cell_angstrom": [10.5, 10.5, 29.0], "elements": "Si Si O O O Si O Si Si O O Si O O Si O O O O O O Si O O Si Si Si Si O O O Si O O O O Si O Si O O O O O Si O O O Si O O Si O Si O O Si O O O Si O Si O O O O O Si O Si O O O O Hf O Hf O Hf O O Hf O Hf Hf O O Hf O O O Hf O Hf O Hf O O O Hf O Hf O Hf Hf O Hf O O O O O O O O O O O O Hf O O O O Hf Hf O O Hf O O O Hf Hf Hf O Hf O O Hf O O O O Ti O O Ge O O O O Ge Ti Ge Ge O O O O O O Ge O O Ge O", "tags": "011011000100011110110110101111011001110111111100100100111010000011000100212111112222122221121212211111221112212111212121221212121222212221112211111111111111111111111111", "positions_angstrom": [[5.265, 9.789, 6.11], [7.599, 5.725, 9.099], [1.775, 6.029, 13.632], [4.364, 3.748, 6.515], [8.676, 5.269, 10.228], [1.341, 4.84, 12.563], [2.082, 4.79, 7.165], [4.171, 7.804, 8.123], [0.012, 1.104, 6.837], [4.788, 10.093, 10.977], [4.382, 6.175, 7.842], [0.307, 8.926, 5.845], [2.952, 1.602, 7.32], [9.602, 1.047, 15.836], [9.614, 8.282, 11.219], [8.079, 3.326, 13.02], [7.376, 6.345, 15.775], [5.263, 8.869, 7.487], [9.837, 3.101, 10.967], [9.378, 9.854, 11.534], [6.665, 4.502, 8.635], [4.694, 8.484, 11.138], [1.799, 2.932, 9.067], [0.81, 10.486, 5.948], [9.404, 10.456, 13.014], [8.231, 9.89, 6.082], [3.258, 9.278, 13.327], [7.043, 6.871, 11.556], [2.728, 4.11, 12.289], [2.541, 10.389, 12.35], [0.596, 0.721, 8.335], [6.765, 3.848, 12.246], [9.915, 1.463, 12.965], [3.448, 6.298, 5.474], [4.139, 8.991, 5.184], [8.505, 7.382, 11.956], [3.448, 0.474, 11.151], [6.78, 3.082, 10.781], [2.056, 1.378, 8.653], [3.61, 8.096, 12.265], [9.529, 8.134, 9.631], [4.505, 10.035, 14.031], [6.733, 6.77, 9.956], [5.288, 3.534, 12.856], [10.094, 4.519, 10.229], [3.852, 1.967, 11.428], [1.498, 8.148, 5.054], [10.365, 4.466, 8.642], [9.598, 2.968, 12.575], [6.758, 9.815, 5.423], [2.825, 8.132, 7.265], [5.799, 3.486, 9.538], [8.307, 6.558, 7.934], [2.994, 7.885, 5.657], [4.172, 7.913, 9.719], [2.678, 0.41, 9.741], [4.086, 3.497, 11.752], [8.932, 0.849, 6.474], [0.462, 7.881, 12.037], [9.318, 9.075, 5.156], [3.603, 5.219, 6.735], [0.397, 2.699, 6.726], [4.455, 2.186, 7.121], [5.073, 0.924, 6.284], [4.544, 4.184, 10.332], [0.724, 5.302, 11.116], [5.297, 2.321, 8.52], [10.45, 8.149, 7.264], [1.056, 3.74, 7.835], [6.042, 8.059, 11.896], [9.045, 8.014, 8.093], [8.076, 9.159, 7.515], [1.972, 5.668, 23.886], [3.484, 9.251, 18.431], [8.968, 5.668, 23.883], [8.801, 8.622, 18.387], [8.693, 9.056, 16.404], [3.765, 5.788, 19.686], [0.258, 9.283, 18.56], [6.989, 0.648, 19.784], [8.961, 2.858, 23.942], [1.966, 0.417, 23.892], [0.219, 1.709, 23.52], [0.222, 0.456, 21.937], [9.003, 3.636, 18.291], [8.974, 9.547, 22.423], [8.972, 0.419, 23.894], [0.218, 3.182, 22.134], [3.72, 6.958, 23.518], [6.679, 0.791, 15.827], [5.351, 7.069, 20.094], [5.469, 8.108, 23.945], [7.217, 6.066, 19.868], [5.465, 0.417, 23.879], [1.853, 8.286, 17.631], [7.227, 0.45, 21.936], [1.97, 4.295, 22.415], [8.982, 4.602, 20.216], [1.96, 4.645, 20.375], [3.624, 4.063, 18.508], [5.643, 3.405, 18.432], [7.067, 9.856, 18.345], [8.965, 4.293, 22.416], [7.206, 5.704, 21.936], [0.196, 6.03, 19.812], [3.616, 0.239, 19.844], [2.136, 1.614, 19.867], [5.462, 4.297, 22.419], [1.972, 2.86, 23.943], [9.032, 7.218, 20.047], [1.97, 8.11, 23.944], [0.043, 9.727, 13.997], [1.934, 9.705, 20.417], [5.432, 9.747, 20.281], [7.224, 8.428, 22.133], [10.273, 2.109, 18.959], [5.465, 5.666, 23.897], [0.341, 4.627, 18.409], [3.708, 0.448, 21.931], [4.507, 6.176, 14.931], [5.47, 9.539, 22.415], [5.462, 2.858, 23.943], [1.988, 6.951, 19.265], [3.721, 8.424, 22.126], [2.266, 8.53, 14.337], [3.714, 1.708, 23.512], [1.752, 3.242, 18.786], [3.717, 3.172, 22.118], [5.511, 4.5, 20.223], [7.219, 6.957, 23.52], [0.222, 8.428, 22.123], [0.224, 5.705, 21.931], [7.212, 3.178, 22.124], [0.333, 0.38, 19.83], [0.222, 6.961, 23.514], [1.971, 9.546, 22.417], [3.724, 5.701, 21.934], [5.466, 8.436, 18.415], [1.518, 9.83, 16.419], [9.186, 4.4, 16.446], [7.215, 1.711, 23.514], [8.975, 8.108, 23.946], [2.768, 4.005, 15.154], [7.478, 2.262, 18.701], [6.777, 5.461, 12.256], [0.687, 7.758, 13.833], [5.093, 1.586, 19.28], [4.2, 1.453, 16.11], [2.847, 5.752, 15.155], [4.65, 6.531, 17.764], [8.896, 10.141, 20.164], [5.196, 9.024, 16.484], [9.862, 6.957, 17.57], [5.107, 0.009, 15.613], [5.699, 5.825, 16.301], [8.183, 10.464, 15.568], [0.651, 0.348, 15.359], [9.951, 6.866, 14.774], [7.183, 7.367, 18.302], [8.032, 10.236, 13.809], [5.534, 4.078, 16.542], [0.188, 3.95, 13.274], [2.038, 6.726, 16.34], [9.09, 6.125, 16.155], [1.78, 2.274, 17.086], [1.766, 1.427, 14.541], [2.753, 2.346, 15.675], [7.231, 4.769, 18.34]]}, "structure_after_r2SCAN": {"cell_angstrom": [10.5, 10.5, 29.0], "elements": "Si Si O O O Si O Si Si O O Si O O Si O O O O O O Si O O Si Si Si Si O O O Si O O O O Si O Si O O O O O Si O O O Si O O Si O Si O O Si O O O Si O Si O O O O O Si O Si O O O O Hf O Hf O Hf O O Hf O Hf Hf O O Hf O O O Hf O Hf O Hf O O O Hf O Hf O Hf Hf O Hf O O O O O O O O O O O O Hf O O O O Hf Hf O O Hf O O O Hf Hf Hf O Hf O O Hf O O O O Ti O O Ge O O O O Ge Ti Ge Ge O O O O O O Ge O O Ge O", "tags": "011011000100011110110110101111011001110111111100100100111010000011000100212111112222122221121212211111221112212111212121221212121222212221112211111111111111111111111111", "positions_angstrom": [[5.265, 9.789, 6.11], [7.558, 5.756, 9.094], [1.322, 6.06, 13.778], [4.364, 3.748, 6.515], [8.627, 5.309, 10.224], [1.247, 4.882, 12.614], [2.082, 4.79, 7.165], [4.171, 7.804, 8.123], [0.012, 1.104, 6.837], [4.503, 10.17, 11.264], [4.382, 6.175, 7.842], [0.307, 8.926, 5.845], [2.952, 1.602, 7.32], [8.915, 1.119, 15.841], [9.323, 8.297, 11.253], [8.043, 3.527, 12.986], [6.695, 6.48, 16.009], [5.263, 8.869, 7.487], [9.75, 3.095, 10.917], [8.914, 9.83, 11.568], [6.665, 4.502, 8.635], [4.376, 8.549, 11.226], [1.796, 2.932, 9.06], [0.81, 10.486, 5.948], [8.876, 10.472, 13.033], [8.231, 9.89, 6.082], [2.758, 9.3, 13.366], [6.752, 6.873, 11.49], [2.781, 4.472, 12.386], [2.095, 10.409, 12.346], [0.596, 0.721, 8.335], [6.666, 3.842, 12.217], [9.52, 1.425, 12.93], [3.448, 6.298, 5.474], [4.139, 8.991, 5.184], [8.202, 7.368, 11.93], [3.148, 0.557, 11.304], [6.756, 3.048, 10.772], [2.056, 1.378, 8.653], [3.247, 8.146, 12.314], [9.444, 8.159, 9.661], [3.925, 10.102, 14.159], [6.612, 6.804, 9.87], [5.225, 3.406, 12.835], [10.033, 4.532, 10.222], [3.348, 2.08, 11.671], [1.498, 8.148, 5.054], [10.365, 4.466, 8.642], [9.498, 2.958, 12.522], [6.758, 9.815, 5.423], [2.825, 8.132, 7.265], [5.782, 3.481, 9.542], [8.307, 6.558, 7.934], [2.994, 7.885, 5.657], [4.044, 8.035, 9.717], [2.671, 0.458, 9.773], [3.956, 3.543, 11.818], [8.932, 0.849, 6.474], [0.099, 7.92, 12.184], [9.318, 9.075, 5.156], [3.603, 5.219, 6.735], [0.397, 2.699, 6.726], [4.455, 2.186, 7.121], [5.073, 0.924, 6.284], [4.473, 4.07, 10.344], [0.626, 5.309, 11.157], [5.297, 2.321, 8.52], [10.45, 8.149, 7.264], [1.056, 3.74, 7.835], [5.711, 7.991, 11.895], [9.045, 8.014, 8.093], [8.076, 9.159, 7.515], [1.038, 5.861, 24.158], [2.533, 9.346, 18.687], [8.034, 5.86, 24.154], [7.909, 8.805, 18.522], [7.811, 9.228, 16.543], [2.881, 5.971, 19.95], [-0.642, 9.524, 18.738], [6.071, 0.793, 20.042], [8.027, 3.051, 24.214], [1.033, 0.61, 24.164], [-0.715, 1.902, 23.792], [-0.711, 0.648, 22.208], [8.099, 3.823, 18.565], [8.04, 9.74, 22.694], [8.039, 0.612, 24.166], [-0.716, 3.375, 22.406], [2.786, 7.15, 23.79], [5.963, 0.896, 15.81], [4.472, 7.257, 20.372], [4.535, 8.3, 24.217], [6.322, 6.267, 20.121], [4.531, 0.61, 24.15], [0.879, 8.326, 17.82], [6.294, 0.643, 22.208], [1.037, 4.488, 22.687], [8.052, 4.782, 20.492], [1.042, 4.793, 20.643], [2.727, 4.248, 18.798], [4.725, 3.556, 18.743], [6.177, 10.028, 18.586], [8.031, 4.486, 22.688], [6.272, 5.897, 22.208], [-0.68, 6.188, 20.119], [2.679, 0.356, 20.086], [1.223, 1.76, 20.064], [4.529, 4.49, 22.691], [1.038, 3.052, 24.215], [8.151, 7.388, 20.19], [1.036, 8.302, 24.216], [-0.58, 9.71, 14.092], [0.989, 9.873, 20.688], [4.509, 9.915, 20.536], [6.29, 8.621, 22.405], [9.378, 2.282, 19.151], [4.531, 5.858, 24.169], [-0.576, 4.814, 18.708], [2.774, 0.641, 22.203], [3.892, 6.322, 15.3], [4.537, 9.732, 22.687], [4.528, 3.05, 24.215], [1.084, 7.093, 19.518], [2.787, 8.617, 22.397], [1.739, 8.591, 14.38], [2.781, 1.901, 23.784], [0.852, 3.408, 19.014], [2.783, 3.365, 22.389], [4.612, 4.681, 20.5], [6.285, 7.15, 23.792], [-0.711, 8.621, 22.395], [-0.71, 5.898, 22.203], [6.278, 3.37, 22.396], [-0.594, 0.548, 20.072], [-0.711, 7.154, 23.786], [1.038, 9.738, 22.689], [2.79, 5.894, 22.206], [4.546, 8.612, 18.646], [0.691, 9.777, 16.514], [8.407, 4.557, 16.72], [6.281, 1.904, 23.786], [8.041, 8.3, 24.218], [2.204, 4.069, 15.281], [6.566, 2.461, 19.048], [6.481, 5.438, 12.124], [0.164, 7.748, 13.991], [4.163, 1.722, 19.517], [3.463, 1.527, 16.337], [2.245, 5.822, 15.402], [3.802, 6.664, 18.067], [7.978, 10.315, 20.421], [4.355, 9.205, 16.738], [9.169, 7.23, 17.687], [4.379, 0.121, 15.768], [5.056, 5.954, 16.706], [7.473, 10.587, 15.55], [-0.047, 0.368, 15.436], [9.334, 6.884, 14.902], [6.282, 7.53, 18.487], [7.457, 10.375, 13.78], [4.695, 4.208, 16.854], [0.218, 3.776, 13.205], [1.275, 6.802, 16.467], [8.419, 6.27, 16.314], [1.027, 2.512, 17.282], [1.133, 1.453, 14.756], [2.037, 2.45, 15.896], [6.321, 4.984, 18.57]]}, "run_times": ["melt and quench of 2 cells with the learned potential PET-MAD, 64 runs (168 atoms): 2,478 to 6,967 s each on 4 vCPUs (AMD EPYC, Intel Xeon).", "r²SCAN relaxation, 127 runs (168 atoms): 91 to 1,007 s each on 16 vCPUs (AMD EPYC, Intel Xeon).", "HSE06 single point, 4 runs (168 atoms): 656 to 1,028 s each on 16 vCPUs (AMD EPYC, Intel Xeon)."]}